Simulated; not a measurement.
{"formula": "Tl2MnInO6", "space_group": "P1", "property": "band gap", "method": {"name": "HSE06, without phonons or spin–orbit coupling", "program": "dft", "known_error": "In our tests on 44 magnetic insulators of 3d metals, HSE06 missed the measured gap, mostly an edge of absorption, by 0.7 eV on average, and was usually too wide."}, "notes": ["Whether the gap is direct is judged in the zone of the magnetic cell, which is twice as large as the crystal's primitive cell and folds its bands.", "Spin–orbit coupling, which is left out, may narrow or close this gap.", "In our tests on 202 insulators with thallium, it took 0.15 eV off the gap in the median, and up to 1.0.", "HSE06 can hold up moments and open a false gap in a compound that is really a metal, as many with one d electron or a mixed valence are.", "HSE06 with spin–orbit coupling isn't set up here for magnets.", "The remaining notes are on the crystal's structure and ground state.", "Without a U, r²SCAN can turn an insulating oxide or halide with moments into a metal.", "r²SCAN can give a metal moments that are too large, or that the real one lacks, and can choose the wrong order."], "caution": "The crystal's structure or ground state is in some doubt; see the notes after the results.", "structure": {"cell": {"a": 5.444, "b": 5.528, "c": 5.618, "alpha": 61.73, "beta": 89.94, "gamma": 62.14}, "sites": [["Tl", "1a", 0, 0, 0], ["Tl", "1a", 0.4896, 0.0051, 0.5056], ["Mn", "1a", 0.2723, 0.4549, 0.8346], ["In", "1a", 0.7673, 0.4604, 0.3237], ["O", "1a", 0.0683, 0.3021, 0.1044], ["O", "1a", 0.1527, 0.31, 0.629], ["O", "1a", 0.392, 0.5464, 0.0928], ["O", "1a", 0.5181, 0.5528, 0.6165], ["O", "1a", 0.6463, 0.9481, 0.128], ["O", "1a", 0.8988, 0.9574, 0.6187]], "relaxed_in": "r²SCAN", "starting_structure": "a calculated one from the Alexandria database"}, "values": {"band_gap_eV": 0.84, "gap_type": "direct", "least_direct_gap_eV": 0.84, "band_gap_with_spin_orbit_eV": null}, "ground_state": {"method": "r²SCAN", "program": "dft", "energy_above_hull_meV_per_atom": 92, "band_gap_eV": 0.0, "band_gap_with_spin_orbit_eV": 0.0, "magnetic_order": "antiferromagnetic", "kind_of_order_is_decided_in_this_method": false}, "notes_on_the_results": {"notes": ["The structure was relaxed as a metal's, since r²SCAN leaves it no gap.", "The remaining notes are on the crystal's structure and ground state.", "The magnetic order is undecided, since the lowest states are too close to rank with confidence."]}, "run_times": {"this_property": ["HSE06 single point with band energies, 3 runs (20 atoms, 75 k-points, spin-polarised): from 76 s to 2.0 min (both of those: bands at 11 k-points) on 16 vCPUs, summing to 5.2 min.", "PBEsol+U single point, 2 runs (20 atoms, 12 k-points, spin-polarised): 10 to 12 s each on 4 vCPUs (Intel Xeon).", "PBEsol+U search for the lowest filling of the orbitals (20 atoms, 12 k-points, spin-polarised, light settings): 11 s on 4 vCPUs (Intel Xeon).", "Together these used 85 vCPU-minutes."]}}